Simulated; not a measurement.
{"formula": "Sr2MnMoO6", "space_group": "I4/m", "property": "lattice thermal conductivity", "of": {"temperature_K": 600}, "method": {"name": "the phonons' Boltzmann equation with three-phonon, four-phonon and isotope scattering but none by spins, and wave-like tunnelling between branches, on forces from r²SCAN+U", "program": "The DFT code, phono3py 4.13 and FourPhonon 1.3, with our own scripts for the force constants", "known_error": "Our test against measurement left out runs that failed such a check."}, "notes": ["The crystal is taken as perfectly ordered, and any mixing of its elements on one kind of site, as in a solid solution, would usually lower the conductivity, and greatly if their masses differ widely.", "An element's sites are numbered in the order in which the structure lists them.", "Wavevectors q are in the reciprocal axes of the conventional cell.", "The remaining notes are on the crystal's structure and ground state.", "The gap in r²SCAN+U may be too narrow, but a U on Mo or W can also open a gap in a crystal that is really a metal.", "r²SCAN+U can choose the wrong magnetic order, or give one to a crystal that really has none."], "caution": "Some of these results are doubtful; see the notes after them.", "structure": {"cell": {"a": 5.489, "c": 8.206}, "sites": [["Sr", "4d", 0, 0.5, 0.25], ["Mn", "2a", 0, 0, 0], ["Mo", "2b", 0, 0, 0.5], ["O", "4e", 0, 0, 0.2695], ["O", "8h", 0.2008, 0.2904, 0]], "relaxed_in": "r²SCAN+U (U = 1.7 eV on Mn and 2.7 eV on Mo)", "starting_structure": "a calculated one from the Materials Project"}, "values": {"conductivity_W_per_m_K": null}, "ground_state": {"method": "r²SCAN+U", "program": "dft", "energy_above_hull_meV_per_atom": 21, "magnetic_order": "antiferromagnetic"}, "notes_on_the_results": {"notes": ["The conductivity isn't settled, since the fitted force constants miss the cubic forces by 35.7%, where the limit is 25%. That is a failure of the fit, which in a magnet or a metal can come of the electrons changing their state as the atoms move.", "Its phonons' widths are on average 9.8% of their frequencies, where we trust this perturbation theory only up to 8%. The solution itself came to 1.79 W/(m K), as a mean over directions. That and the figures below may be far off, and count as no values. In our tests, crystals that were too anharmonic mostly came out at 0.4 to 0.9 times their measured conductivities, but CuI at 4 times. The force constants were fitted to the forces in 60 randomly displaced supercells, with Born charges found by perturbation theory with PBEsol+U, on the crystal as relaxed in that, with a U of 3.9 eV on Mn and 4.38 eV on Mo.", "By direction, the solution came to 1.72 W/(m K) in the plane of a and b, and 1.93 along c.", "The forces are those of the antiferromagnetic state that was calculated, at 0 K. Its spins or orbitals then have less symmetry than the crystal, so the fit averages the force constants over their domains, and misses the harmonic forces by 6.1%. Heat that the spins carry is left out, and so is their scattering of phonons. That scattering would lower the lattice's part, above all where the spins are disordered. In our test at 300 K, MnF₂, MnO and MnTe, and NiO and Fe₂O₃ with a U, came out at 0.7 to 1.4 times their measured conductivities, but Cr₂O₃ at 3.4 times.", "The heat capacity is 3.16 MJ/(m³ K). In displacements as large as classical thermal motion's, the cubic forces are 25% of the harmonic ones. The strongest bonds set that figure, which says little of a loosely held atom. Over all the modes, most of which carry little heat, the phonons' widths are on average 9.8% of their frequencies. Four-phonon collisions make 19% of the scattering of those that carry the heat.", "Half of the heat is carried by phonons below 92 cm⁻¹, and nine tenths below 407, in a spectrum that reaches 758. Half is carried by free paths of over 1.4 nm, in modes that hold 3.1% of the heat capacity. Half is carried by phonons that are faster than 2.7 km/s, and half by those that live longer than 0.78 ps. These medians follow whichever modes still carry the heat, so more scattering can raise them.", "By frequency, in steps of 100 cm⁻¹ from zero, the shares of the heat are 53, 22, 9, 6, 3 and 5%, with 3% above 600. By branch, counted from the lowest at each wavevector, the first 6 carry 13, 24, 16, 3, 2 and 2%, and the other 24 together 40%.", "These are the 8 modes with the largest shares of the heat on this mesh of 810 wavevectors, each with its number of equivalent wavevectors, its frequency, speed and lifetime, and their joint share: branch 3 at q = (1/9, 0, 0), ×4, 44 cm⁻¹, 6.4 km/s, 4.1 ps, 4.7%; branch 2 at q = (1/9, 0, 0), ×4, 28 cm⁻¹, 4.0 km/s, 10 ps, 4.3%; branch 3 at q = (0, 0, 1/5), ×2, 51 cm⁻¹, 6.1 km/s, 5.3 ps, 3.5%; branch 3 at q = (1/9, 1/9, 0), ×4, 62 cm⁻¹, 6.1 km/s, 2.9 ps, 2.6%; branch 2 at q = (1/9, 0, 1/5), ×8, 39 cm⁻¹, 3.5 km/s, 3.4 ps, 2.2%; branch 2 at q = (1/9, 1/9, 0), ×4, 38 cm⁻¹, 3.9 km/s, 5.5 ps, 2.0%; branch 3 at q = (1/9, 0, 1/5), ×8, 64 cm⁻¹, 5.6 km/s, 1.0 ps, 1.7%; branch 2 at q = (1/9, 1/9, 1/5), ×8, 47 cm⁻¹, 3.6 km/s, 2.8 ps, 1.7%. The modes nearest Γ also stand for the longer waves that the mesh misses, so their shares, and those of the lowest frequencies, depend on the mesh. The four-phonon rates are sampled at random, so the lifetime and share of a mode that is scattered mostly that way can be far off.", "It would be 15% higher without four-phonon scattering, the same with one isotope of each element, and 1% lower by relaxation times, which treat every collision as resisting the flow. Tunnelling between modes gives 43% of it, or 0.76 W/(m K), which is left out of the shares of the heat above. Our own correction for the longest sound waves, which phono3py's mesh samples poorly, gives 6% of the conductivity. In grains of 100 nm, whose walls scatter every phonon, it is 1.71 W/(m K), or 96% as much. Of the heat in those grains, tunnelling aside, half is carried below 101 cm⁻¹ and nine tenths below 428, and the lowest three branches carry 50%. With the bulk crystal's tunnelling, the conductivity within such a grain is 1.64 W/(m K) along a, 1.64 along b and 1.86 along c. Tunnelling isn't calculated again for the mean values without four-phonon scattering, with one isotope of each element and in grains, but is held at 0.76 W/(m K).", "By the fitted force constants, the lowest optical mode at Γ is 78 cm⁻¹, with 99% of its kinetic energy on O (52% on O1 and 47% on O2); and the lowest mode of the waves that double the cell, at q = (1/2, 1/2, 0), is 61 cm⁻¹, with 62% of its kinetic energy on O (33% on O2 and 30% on O1) and 38% on Sr.", "At 600 K its phonons are strongly damped. Heat then also shifts their frequencies, which is left out, and can change the value by a third or more.", "A separate calculation of its harmonic spectrum, by frozen waves, found no imaginary mode at its own wavevectors.", "The remaining notes are on the crystal's structure and ground state.", "Started from a learned potential's guess instead, DFT relaxes the crystal into another form, with space group I4/m and 12.82 Å³ per atom, which is 17 meV per atom lower.", "The crystal lies 21 meV per atom above another structure of this formula, a measured one (COD 1532956) in space group P2_1/c."]}, "run_times": {"this_property": ["Drawing of randomly displaced supercells: 1 s on 4 vCPUs (AMD EPYC).", "r²SCAN+U single point, 68 runs (spin-polarised): from 43 s (60 atoms, 2×2×2 k-mesh) to 3.7 min (80 atoms, 12 k-points) on 16 vCPUs (AMD EPYC), summing to 1.9 h.", "PBEsol+U single point, 4 runs (20 atoms, spin-polarised): from 11 s to 18 s (both of those: 36 k-points) on 4 vCPUs (AMD EPYC), summing to 54 s.", "PBEsol+U single point (20 atoms, 192 k-points, spin-polarised): 17 s on 16 vCPUs (AMD EPYC).", "PBEsol+U search for the lowest filling of the orbitals, 2 runs (20 atoms, 12 k-points, spin-polarised, light settings): 11 to 34 s each on 4 vCPUs (AMD EPYC).", "PBEsol+U relaxation, 2 runs (20 atoms, spin-polarised): 28 s (150 k-points, 2 steps) and 33 s (80 k-points, 9 steps) on 16 vCPUs (AMD EPYC).", "PBEsol+U single point with band energies, 2 runs (20 atoms, 150 k-points, spin-polarised): 28 s (bands at 67 k-points) and 61 s (bands at 276 k-points) on 16 vCPUs (AMD EPYC).", "PBEsol+U DFPT permittivity and Born charges with their ground state (20 atoms, 150 k-points, 600-point k-mesh for the field's response in a reduced basis, spin-polarised): 7.3 min on 32 vCPUs (AMD EPYC).", "phono3py and FourPhonon, phonon Boltzmann transport with three-phonon scattering and randomly sampled four-phonon processes, after a fit of force constants to given forces (10 atoms, 810 three-phonon q-points): 3.2 min on 16 vCPUs (AMD EPYC).", "Together these used 36 vCPU-hours."]}}